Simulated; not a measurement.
{"formula": "BeI2", "space_group": "Ibam", "property": "point defect", "of": {"defect": "interstitial Cu"}, "method": {"name": "DD-RSH-CAM supercell at one k-point, with the atoms held where r²SCAN+rVV10 left them after a search in PBEsol, and corrected for its size", "program": "VASP 6.6.1, with our DFT code for the band gap and the permittivities, and pydefect 0.10.1 for the correction"}, "notes": ["Charges from +3 to −3 were calculated, in a supercell of 48 atoms whose images lie 12.0 Å apart. There, at one mean-value k-point, away from Γ, VASP relaxed 18 defect structures with PBEsol, and then, with r²SCAN+rVV10, the best at each charge that the defect held. A relaxation stops, often at its first step in the second functional, once it is predicted to gain under 4 meV more in the first or 8 meV in the second, and that gain is counted. One that runs out of steps may have up to 50 meV left. The size correction (after Kumagai and Oba) uses a static permittivity of 4.0 to 6.1 by axis.", "Where Cu has a partly filled d or f shell, its levels are less sure, since its structures and spins come from semilocal functionals, and a hybrid too can misplace such a shell.", "Only the nearest neighbours are listed, so longer bonds may be left out.", "The remaining notes are on the crystal's structure and ground state.", "A real form can lie above another if it is made at high pressure or temperature. DFT can also misrank two forms, as r²SCAN puts rutile above anatase, and hcp Co above bcc.", "The gap of a halide in r²SCAN+rVV10 is typically 25 to 35% too narrow, by our tests.", "With spin–orbit coupling a gap in r²SCAN+rVV10 is usually too narrow, so it needn't be nearer the real one than the gap without."], "caution": "The crystal's structure or ground state is in some doubt; see the notes after the results.", "values": {"host_band_gap_eV": 5.88, "stable_charges": [1, -1], "transition_levels": [{"charges": "+1/-1", "above_valence_band_eV": 3.99, "below_conduction_band_eV": 1.89}]}, "structure": {"cell": {"a": 5.985, "b": 11.329, "c": 6.01}, "sites": [["Be", "4a", 0, 0, 0.25], ["I", "8j", 0.224, 0.1186, 0]], "relaxed_in": "r²SCAN+rVV10", "starting_structure": "a measured one from the Crystallography Open Database"}, "ground_state": {"method": "r²SCAN+rVV10", "program": "our DFT code", "energy_above_hull_meV_per_atom": 13, "magnetic_order": "none"}, "notes_on_the_results": {"notes": ["VASP then ran DD-RSH-CAM on five of the defect's structures and on the perfect cell, with the atoms held. Those are the states that were stable in r²SCAN or might become so, with any other spin that lay lowest in PBEsol but that neither of the two could hold, and the hybrid hasn't tested any other charge. The valence-band top is the perfect cell's highest level, moved by r²SCAN's step from its k-point to the true top, and the gap of 5.9 eV is DD-RSH-CAM's by our DFT code. These values leave out spin–orbit coupling, which narrows the ground state's gap by 0.34 eV. DD-RSH-CAM's share of exact exchange falls from 100% at short range to 27% at long range, which is the inverse of the crystal's electronic permittivity, and is half way between at 0.4 Å.", "As the Fermi level rises through the gap, the defect's charge goes from +1 to −1. (+1/−1) lies 3.99 eV above the valence-band top and 1.89 eV below the conduction-band bottom. It takes more than one electron at once (negative U), and there the charge 0 lies 0.52 eV higher.", "Counting from the valence-band top, the study from r²SCAN+rVV10's energies, in HSE06's gap of 4.8 eV, has (+1/−1) at 3.04 eV. That puts (+1/−1) 1.74 eV below HSE06's conduction-band bottom.", "At a charge of +1, it has 4 I at 2.64 Å and 2 Be at 2.99 Å. At a charge of −1, it has 2 Be at 2.16 Å, and 2 Be atoms have moved 1.2 Å towards it.", "The remaining notes are on the crystal's structure and ground state.", "The crystal lies 13 meV per atom above another structure of this formula, a measured one (COD 1526855) in space group I4_1/acd."], "on_the_method": {"known_error": "This sort of defect wasn't checked systematically, but donors' levels deeper than 0.1 eV were 0.4 eV from measured ones on average, and anion vacancies' 0.2 eV."}}, "run_times": {"this_property": ["Our DFT code, r²SCAN DFPT permittivity and Born charges with their ground state (6 atoms, 48 k-points, further k-points of its own for the field's response): 19 s on 4 vCPUs (AMD EPYC).", "Our DFT code, RPA@r²SCAN dielectric matrix at one q-point with its ground state (6 atoms, 4 k-points, 850 empty bands, 150 eV screening cutoff): 13 s on 16 vCPUs (Intel Xeon).", "Our DFT code, DD-RSH-CAM single point (6 atoms, 32 k-points): 23 s on 16 vCPUs (Intel Xeon).", "Our DFT code, DD-RSH-CAM's screened stand-in single point with band energies (6 atoms, 32 k-points, bands at 4 k-points): 53 s on 16 vCPUs (Intel Xeon).", "Our DFT code, r²SCAN single point, 2 runs (6 atoms): 6 s (48 k-points) and 10 s (200 k-points) on 4 vCPUs (AMD EPYC).", "Our DFT code, r²SCAN single point with band energies, 3 runs (6 atoms, 48 k-points): from 6 s (bands at 11 k-points) to 11 s (bands at 77 k-points) on 4 vCPUs (AMD EPYC), summing to 24 s.", "Our DFT code, HSE06 single point with band energies (6 atoms, 32 k-points, bands at 4 k-points): 47 s on 16 vCPUs (Intel Xeon).", "Our DFT code, r²SCAN single point with band energies (6 atoms, 5×5×5 k-mesh, bands at 4 k-points): 6 s on 4 vCPUs (Intel Xeon).", "Our DFT code, r²SCAN DFPT Γ-point phonons, permittivity and Born charges with their ground state (6 atoms, 48 k-points, further k-points of its own for the field's response): 17 s on 16 vCPUs (Intel Xeon).", "pydefect, finite-size charge corrections, 24 runs: 1 to 3 s each on 4 vCPUs (AMD EPYC), summing to 47 s.", "Its runs, timed or not, include those on the perfect crystal, and the semilocal search for the defect's structures."]}}